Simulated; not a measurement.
{"formula": "Cs4U3Mo3O20", "space_group": "P1", "property": "refractive index and optical absorption", "method": {"name": "r²SCAN with spin–orbit coupling, by independent particles, with the shift that would give HSE06's gap without the coupling, and without excitons, local fields or phonons", "program": "dft", "known_error": "In our tests it missed 15 measured gaps of compounds of Tl, Pb or Bi by 0.4 eV on average, mostly too low, and eight refractive indices were 4% too high."}, "notes": ["Each transition is smeared by 0.1 eV, which limits how well an onset is placed.", "The onsets share the error of HSE06's gap.", "The remaining notes are on the crystal's structure and ground state.", "Where empty 5f levels set the gap, that in r²SCAN can be far narrower than a hybrid functional's, and we haven't tested it against measurement.", "With spin–orbit coupling a gap in r²SCAN is usually too narrow, so it needn't be nearer the real one than the gap without."], "caution": "Some of these results are doubtful; see the notes after them.", "values": {"refractive_index_at_long_wavelengths": 1.86, "electronic_permittivity": 3.44, "refractive_index_at_589_nm": 1.9, "refractive_index_at_589_nm_by_polarisation": {"at 23° from c": 1.88, "at 24° from b": 1.89, "at 27° from a": 1.92}, "birefringence_at_long_wavelengths": 0.049, "birefringence_at_589_nm": 0.038, "abbe_number": 28, "onset_of_direct_absorption_at_1_per_μm_eV": 3.79, "onset_above_band_gap_eV": 0.02, "onset_of_direct_absorption_at_10_per_μm_eV": 4.62, "direct_absorption_at_589_nm_per_μm": 0, "efficiency_of_an_ideal_solar_cell_0.5_μm_thick_by_direct_absorption_percent": 0.3}, "structure": {"cell": {"a": 7.633, "b": 7.928, "c": 9.792, "alpha": 79.46, "beta": 81.96, "gamma": 87.88}, "sites": [["Cs", "1a", 0, 0, 0], ["Cs", "1a", 0.0064, 0.5317, 0.7733], ["Cs", "1a", 0.2085, 0.4606, 0.2383], ["Cs", "1a", 0.8819, 0.0128, 0.48], ["U", "1a", 0.4981, 0.7667, 0.8788], ["U", "1a", 0.5039, 0.2787, 0.8893], ["U", "1a", 0.5351, 0.5974, 0.5327], ["Mo", "1a", 0.3751, 0.0925, 0.6117], ["Mo", "1a", 0.4361, 0.9431, 0.2331], ["Mo", "1a", 0.7227, 0.4713, 0.1724], ["O", "1a", 0.1501, 0.0977, 0.6688], ["O", "1a", 0.2081, 0.9353, 0.2774], ["O", "1a", 0.2651, 0.7122, 0.9249], ["O", "1a", 0.2712, 0.3235, 0.9421], ["O", "1a", 0.2995, 0.5994, 0.524], ["O", "1a", 0.387, 0.1261, 0.43], ["O", "1a", 0.4188, 0.0375, 0.8454], ["O", "1a", 0.4739, 0.8719, 0.6377], ["O", "1a", 0.4827, 0.7973, 0.114], ["O", "1a", 0.4897, 0.2866, 0.6333], ["O", "1a", 0.5085, 0.1439, 0.1289], ["O", "1a", 0.5221, 0.5465, 0.7619], ["O", "1a", 0.5686, 0.8458, 0.3652], ["O", "1a", 0.5768, 0.4776, 0.3325], ["O", "1a", 0.5969, 0.4878, 0.0239], ["O", "1a", 0.7331, 0.8158, 0.8362], ["O", "1a", 0.7382, 0.2353, 0.846], ["O", "1a", 0.7732, 0.6018, 0.5275], ["O", "1a", 0.8536, 0.2868, 0.1945], ["O", "1a", 0.8693, 0.6388, 0.1403]], "relaxed_in": "r²SCAN", "starting_structure": "a measured one from the Crystallography Open Database"}, "ground_state": {"method": "r²SCAN", "program": "dft", "energy_above_hull_meV_per_atom": 0, "magnetic_order": "none"}, "notes_on_the_results": {"notes": ["Every transition is moved up by 1.77 eV, which without the coupling would make the least direct gap 4.20 eV, as in HSE06. The coupling narrows r²SCAN's least direct gap by 0.41 eV, to 2.02 eV, which the shift makes 3.79 eV. It narrows r²SCAN's band gap by 0.42 eV, and the same change turns the 4.19 eV in HSE06 into 3.77 eV.", "Some polarisation reaches 1 per μm at 3.79 eV, and at 4.59 eV all of them do, a spread of 0.80 eV. The first polarisation lies nearly perpendicular to the ab plane and the last perpendicular to the bc plane, 86° apart.", "Up to 11 eV, the mean ε₂, smoothed, has peaks of 3.0 at 6.8 eV, 3.3 at 9.2 eV and 3.1 at 10.2 eV.", "Without the coupling, by the same functional and shift, absorption would reach 1 per μm at 4.20 eV, which is 0.01 eV above its band gap of 4.19 eV; the spread between polarisations would be 0.45 eV; the index at 589 nm would be 1.90; the Abbe number would be 29.1; a film's efficiency would be 0.0%.", "With an empty 5f shell, the real absorption can begin far under HSE06's gap. UO₃'s begins about 1 eV under it (Wei et al., Chem. Sci. 16, 6744, 2025), and uranyl salts absorb from 2.5 eV (Skrodzki et al., Sci. Rep. 8, 11629, 2018), though our HSE06 gives UO₂F₂ a gap of 5.0 eV. r²SCAN misplaces the f levels of uranium, so the transitions from or to them are unreliable.", "A uranyl group also absorbs light from about 2.5 eV (Skrodzki et al., 2018, Sci. Rep. 8, 11629), by an excitation within the group, which a band gap leaves out."]}, "run_times": {"this_property": ["r²SCAN single point (30 atoms, 18 k-points): 28 s on 16 vCPUs (AMD EPYC).", "HSE06 single point with band energies (30 atoms, 18 k-points, bands at 7 k-points): 7.2 min on 32 vCPUs (AMD EPYC).", "r²SCAN+SOC single point with band energies (30 atoms, 18 k-points, with a search for the band edges over many further k-points): 59 min on 16 vCPUs (AMD EPYC).", "r²SCAN+SOC single point with independent-particle optics (30 atoms, 18 k-points, 144-point k-mesh for the optics, 326 empty bands): 55 min on 32 vCPUs (AMD EPYC).", "r²SCAN single point with independent-particle optics, 2 runs (30 atoms, 163 empty bands): 8.0 min (18 k-points, 144-point k-mesh for the optics) and 37 min (32 k-points) on 16 vCPUs (AMD EPYC).", "Together these used 61 vCPU-hours."]}}